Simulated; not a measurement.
{"formula": "V5Ge", "space_group": "Cmmm", "property": "orbital make-up of the electronic states", "method": {"name": "r²SCAN, with Löwdin's projections of the states", "program": "our DFT code", "known_error": "In our tests on 61 crystals, our DFT code and VASP agreed within 0.05 eV on a centre and 1 point on a share nine times in ten, but another choice of orbitals often changes a share by 10 to 60% of itself, and typically moves a centre by 0.1 eV, or by 0.3 for an early metal's d and 0.7 for a metal's p."}, "notes": ["Our DFT code projects the states on free atoms' orbitals, made orthogonal by Löwdin's method, and our own script averages over energy, so counts and shares are approximate.", "A shell's centre is the mean energy of the middle 80% of its filled states, over all its element's atoms, and its marks are the means around their 10% and 90% points. Its count includes its share of the bonds, so a formally empty shell has one too.", "Energies are from the Fermi level, and states are counted down to −17 eV. A shell may have gaps between its marks, so its centre is a mean and needn't be a level. Weight in a distant band can pull a mark far out, and the centre too.", "Densities of states are of both spins, and are converged to about 5%, except beside narrow peaks and in dips. Those at the Fermi level are averaged over about 0.1 eV, so beside a steep edge they take in its tail.", "The rest of the states lies in shells that aren't named, such as most elements' outer s, or in no orbital, as between the atoms. Most metals' empty p shells aren't projected on, so their neighbours' counts and shares take in part of that weight."], "caution": "The crystal's structure or ground state is in some doubt; see the notes after the results.", "structure": {"cell": {"a": 4.134, "b": 12.349, "c": 3.143}, "sites": [["V", "2a", 0, 0, 0], ["V", "4i", 0, 0.3278, 0], ["V", "4j", 0, 0.161, 0.5], ["Ge", "2c", 0.5, 0, 0.5]], "relaxed_in": "r²SCAN", "starting_structure": "a calculated one from the Alexandria database"}, "values": {"filled_shells": {"V 3d": {"electrons_per_atom": 4.0, "centre_eV": -1.48, "lower_mark_eV": -3.4, "upper_mark_eV": -0.3}, "Ge 4s": {"electrons_per_atom": 1.4, "centre_eV": -9.62, "lower_mark_eV": -10.9, "upper_mark_eV": -6.0}, "Ge 4p": {"electrons_per_atom": 3.2, "centre_eV": -3.73, "lower_mark_eV": -5.7, "upper_mark_eV": -1.2}}, "states_at_the_fermi_level_per_eV_per_atom": 0.81, "mean_states_per_eV_per_atom_in_ranges_from_the_fermi_level": {"−1.5 to 0 eV": 1.39, "−0.3 to 0 eV": 1.12, "0 to 0.3 eV": 0.58, "0 to 1.5 eV": 0.79}, "shares_at_the_fermi_level_percent": {"V 3d": 88, "Ge 4p": 2, "the rest": 10}, "states_at_the_fermi_level_per_eV_per_atom_of_its_element": {"V 3d": 0.85, "Ge 4s": 0.014, "Ge 4p": 0.11}}, "ground_state": {"method": "r²SCAN", "program": "our DFT code", "energy_above_hull_meV_per_atom": 48, "magnetic_order": "antiferromagnetic", "kind_of_order_is_decided_in_this_method": false}, "notes_on_the_results": {"notes": ["Within 1.5 eV of the Fermi level the density of states, per eV and atom and averaged over about 0.1 eV, is highest (1.84) at −0.95 eV. It stays above half of that from −2.12 to −0.03 eV. Within 1.5 eV of the Fermi level it is lowest (0.51) at the upper end of that range.", "The remaining notes are on the crystal's structure and ground state.", "The magnetic order is undecided, since the lowest states are too close to rank with confidence. Only some starts reach its moments, and DFT often gives such a metal moments that the real one lacks, so this one's may not be real."]}, "run_times": {"this_property": ["Our DFT code, r²SCAN single point with density of states (12 atoms, 9×9×9 k-mesh, 17×17×17 k-mesh for the density of states, spin-polarised): 65 s on 16 vCPUs (AMD EPYC)."]}}